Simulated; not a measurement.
{"material": "amorphous Zr₄₉Al₄₀Ta₁₁ oxide", "family": "amorphous high-κ oxides", "design": {"base": "Zr", "second": "Al", "second_percent": 40, "third": "Ta", "third_percent": 11, "fourth": null, "fourth_percent": 0, "nitrogen": 0}, "nominal_atomic_percent": {"Al": 14.01, "O": 64.97, "Ta": 3.85, "Zr": 17.16}, "method": "One cell of this glass, which learned potentials quenched from the melt and DFT then relaxed. One cell's values scatter about the glass's. Springs kept the hot anions from pairing. So fast a quench leaves more disorder than a real glass has, and the composition may really crystallise or unmix. VASP then calculated the cells in r²SCAN+rVV10 at one k-point, without spin. A cell counts as relaxed if no force is over 0.15 eV/Å. A learned potential proposes how the ions follow a strain or a field, and directions in which it slides are pinned. That can leave one cell's modulus a fifth too high. The moduli are Voigt's averages, an upper bound. Neighbours are counted within 1.32 times the cation's usual distance to its three nearest anions, and their means are over the cations. The mean bond length averages each kind of bond's median. The formation energy is from the elements' crystals and molecules, whose runs had their own cutoff and k-meshes, with no correction. The electrons' responses are plain r²SCAN's. The spectrum is of independent electrons on a finer mesh, with the empty bands raised by HSE06's shift. Tauc's line is fitted where α is 30,000 to 200,000 per cm, and no gap is given where it ends well below the cells' lowest transitions. The index is at 633 nm, from ε∞ in a finite field, with that spectrum's dispersion.", "check_against_measurements": {"summary": "Against measurements on dense films and bulk glasses of oxides and oxynitrides, this method's mean error, and its root-mean-square error in a change, were: density 1% low and 5% (45 cases); Young's modulus 18% low and 21% (29 cases); index 1% high and 3% (34 cases); dielectric constant κ 3% low and 37% (76 cases); Tauc gap 13% low and 23% (31 cases, and 1 with no value). Over amorphous materials of all sorts, they were 1% high and 2% for 50 bond lengths, and 1% high and 13% for 53 coordination numbers. No formation energy or thermal conductivity was compared.", "properties": {"density": {"bar": "met", "least_change_taken_as_resolved": "12%"}, "Young's modulus": {"bar": "missed, with an error in a change of 21% (23% among films), against a bar of 11% and 64% for predicting no change", "least_change_taken_as_resolved": "26%"}, "refractive index": {"bar": "missed, with an error in a change of 4.1% among films, against a bar of 3.5% and 19% for predicting no change", "least_change_taken_as_resolved": "7%"}, "dielectric constant κ": {"bar": "missed, with an error in a change of 37% (45% among films), against a bar of 15% and 90% for predicting no change", "least_change_taken_as_resolved": "57%"}, "Tauc gap": {"bar": "missed, with an error in a change of 23%, against a bar of 9% and 39% for predicting no change", "least_change_taken_as_resolved": "26%"}, "mean bond length": {"bar": "missed, with an error in a change of 2.7% among films, against a bar of 2% and 22% for predicting no change", "least_change_taken_as_resolved": "4%"}, "mean coordination number": {"bar": "missed, with an error in a change of 13% (15% among films), against a bar of 10% and 69% for predicting no change", "least_change_taken_as_resolved": "17%"}}}, "known_limit": "In the comparison with measurements, five of nine films with much La or Zr had a calculated κ of 1.6 to 1.8 times the measured one, though two of LaLuO₃ had a third too little. So a rise in κ that comes from adding either may not be real.", "atoms_in_the_cell": {"Al": 14, "O": 65, "Ta": 4, "Zr": 17}, "density_g_per_cm3": 5.205, "youngs_modulus_gpa": 157.522, "mean_coordination": 5.829, "mean_bond_length_angstrom": 2.019, "formation_energy_ev_per_atom": -3.422, "static_dielectric_constant": 17.692, "refractive_index": 2.022, "tauc_gap_ev": 5.235, "bulk_modulus_gpa": 134.511, "shear_modulus_gpa": 60.362, "electronic_dielectric_constant": 3.966, "hse06_gap_between_levels_at_gamma_ev": 5.21, "failures": [], "structure_from_the_learned_potential": {"cubic_cell_side_angstrom": 10.566, "positions_angstrom": {"Al": [[3.556, 2.452, 9.325], [9.156, 4.985, 5.951], [7.854, 3.743, 1.608], [6.362, 9.529, 4.434], [5.71, 9.643, 1.765], [7.895, 0.452, 0.264], [4.598, 0.087, 10.059], [5.672, 4.336, 10.266], [2.469, 10.447, 6.327], [5.132, 8.548, 7.601], [0.989, 0.683, 3.797], [6.694, 6.828, 6.106], [2.596, 1.828, 1.785], [3.381, 2.51, 4.826]], "O": [[8.966, 5.094, 7.761], [1.319, 0.696, 7.408], [1.287, 10.002, 5.083], [4.099, 6.977, 8.262], [0.473, 6.197, 0.312], [3.757, 0.965, 5.785], [2.106, 3.184, 8.675], [4.48, 5.097, 3.803], [6.844, 2.343, 7.634], [6.168, 0.268, 0.353], [9.576, 5.336, 4.131], [9.121, 9.556, 7.081], [8.509, 6.714, 5.932], [6.91, 7.608, 7.718], [6.684, 0.639, 5.115], [0.35, 4.473, 5.894], [8.84, 7.73, 1.649], [10.27, 3.744, 9.755], [3.231, 9.084, 7.097], [4.421, 1.152, 8.505], [9.616, 3.836, 1.87], [2.468, 7.799, 4.009], [0.867, 9.058, 1.706], [5.988, 10.117, 7.264], [5.493, 8.174, 5.718], [0.372, 7.539, 6.548], [0.686, 0.81, 10.151], [1.478, 2.122, 4.847], [5.461, 5.489, 6.299], [7.633, 4.144, 5.647], [7.952, 8.7, 4.486], [2.562, 0.321, 2.865], [1.844, 3.472, 0.857], [4.668, 3.824, 8.922], [5.01, 3.973, 1.23], [4.075, 9.532, 0.962], [2.917, 6.413, 5.946], [4.968, 8.95, 3.391], [6.927, 10.335, 2.799], [2.979, 3.624, 6.207], [8.98, 9.71, 10.316], [9.786, 0.15, 3.857], [3.332, 2.837, 3.052], [4.871, 9.069, 9.287], [8.739, 1.515, 9.646], [7.552, 5.541, 1.871], [0.758, 1.849, 2.377], [7.006, 3.22, 3.115], [6.246, 8.138, 0.983], [5.2, 2.844, 5.275], [8.787, 6.976, 9.741], [7.378, 3.772, 10.395], [3.142, 5.484, 10.562], [8.444, 1.619, 1.543], [1.759, 5.678, 8.285], [1.667, 5.1, 3.382], [3.796, 6.956, 1.989], [6.613, 6.326, 4.263], [9.815, 2.193, 7.497], [9.344, 2.581, 4.473], [5.923, 6.077, 10.131], [10.374, 7.716, 3.969], [0.173, 8.633, 8.801], [3.524, 1.468, 0.253], [2.282, 8.041, 10.02]], "Ta": [[6.172, 4.263, 4.536], [1.364, 4.847, 10.005], [7.465, 6.833, 0.498], [5.605, 1.234, 6.779]], "Zr": [[10.459, 8.206, 0.261], [9.905, 9.206, 5.221], [8.973, 7.562, 7.799], [10.126, 0.245, 8.61], [1.997, 7.735, 8.0], [8.502, 6.93, 3.5], [10.313, 2.254, 0.573], [1.129, 6.391, 4.861], [4.199, 7.467, 10.432], [3.792, 5.079, 7.37], [1.117, 2.763, 6.884], [2.682, 8.937, 2.354], [3.399, 4.779, 2.009], [4.327, 7.061, 4.338], [8.058, 1.319, 3.641], [8.43, 3.32, 8.521], [0.162, 3.627, 3.578]]}}, "structure_relaxed_by_dft": {"cubic_cell_side_angstrom": 10.561, "positions_angstrom": {"Al": [[3.536, 2.447, 9.314], [9.165, 4.982, 5.941], [7.847, 3.741, 1.608], [6.358, 9.524, 4.428], [5.706, 9.649, 1.763], [7.886, 0.458, 0.266], [4.586, 0.087, 10.053], [5.662, 4.326, 10.263], [2.463, 10.43, 6.323], [5.135, 8.539, 7.597], [0.987, 0.673, 3.781], [6.697, 6.831, 6.088], [2.598, 1.825, 1.778], [3.382, 2.504, 4.825]], "O": [[8.978, 5.108, 7.752], [1.315, 0.69, 7.393], [1.289, 9.993, 5.071], [4.102, 6.974, 8.263], [0.465, 6.204, 0.304], [3.752, 0.949, 5.772], [2.08, 3.178, 8.679], [4.494, 5.097, 3.794], [6.827, 2.356, 7.625], [6.161, 0.274, 0.345], [9.582, 5.325, 4.121], [9.12, 9.552, 7.08], [8.515, 6.708, 5.916], [6.903, 7.6, 7.705], [6.669, 0.639, 5.112], [0.363, 4.479, 5.897], [8.832, 7.727, 1.65], [10.258, 3.751, 9.754], [3.222, 9.072, 7.102], [4.4, 1.145, 8.492], [9.613, 3.832, 1.862], [2.46, 7.815, 4.007], [0.829, 9.075, 1.739], [5.998, 10.106, 7.267], [5.485, 8.172, 5.704], [0.385, 7.537, 6.549], [0.696, 0.822, 10.131], [1.483, 2.115, 4.837], [5.483, 5.474, 6.304], [7.645, 4.138, 5.639], [7.944, 8.695, 4.491], [2.564, 0.318, 2.853], [1.84, 3.472, 0.863], [4.647, 3.82, 8.927], [5.014, 3.96, 1.238], [4.076, 9.531, 0.958], [2.939, 6.398, 5.925], [4.966, 8.961, 3.382], [6.937, 10.332, 2.79], [2.983, 3.605, 6.219], [8.972, 9.717, 10.307], [9.781, 0.151, 3.858], [3.333, 2.832, 3.055], [4.869, 9.065, 9.281], [8.732, 1.522, 9.643], [7.559, 5.534, 1.881], [0.758, 1.834, 2.364], [7.006, 3.213, 3.119], [6.229, 8.131, 0.998], [5.197, 2.836, 5.275], [8.768, 6.979, 9.736], [7.373, 3.779, 10.389], [3.134, 5.491, 0.011], [8.432, 1.625, 1.544], [1.771, 5.682, 8.286], [1.68, 5.095, 3.383], [3.792, 6.957, 2.004], [6.616, 6.322, 4.261], [9.805, 2.196, 7.494], [9.358, 2.58, 4.477], [5.913, 6.067, 10.13], [10.37, 7.711, 3.967], [0.167, 8.626, 8.803], [3.521, 1.471, 0.25], [2.288, 8.058, 10.045]], "Ta": [[6.173, 4.262, 4.537], [1.358, 4.841, 9.997], [7.453, 6.826, 0.503], [5.592, 1.226, 6.779]], "Zr": [[10.445, 8.208, 0.279], [9.904, 9.199, 5.222], [8.968, 7.543, 7.799], [10.115, 0.242, 8.603], [1.985, 7.741, 8.024], [8.505, 6.922, 3.501], [10.298, 2.247, 0.57], [1.143, 6.394, 4.864], [4.211, 7.465, 10.436], [3.8, 5.088, 7.36], [1.114, 2.753, 6.874], [2.665, 8.933, 2.333], [3.397, 4.774, 2.013], [4.321, 7.069, 4.308], [8.056, 1.318, 3.646], [8.423, 3.322, 8.508], [0.17, 3.625, 3.565]]}}, "run_times": ["melt and quench on the learned potential PET-MAD-S 1.6 (with VASP's single points, to correct its pressure), 6 runs (100 to 102 atoms): 6,458 to 7,736 s each on 4 vCPUs (AMD EPYC).", "r²SCAN+rVV10 relaxation in VASP, 6 runs (100 to 102 atoms): 340 to 613 s each on 16 vCPUs (AMD EPYC).", "r²SCAN response to a field in VASP, 4 runs (100 atoms): 1,298 to 2,532 s each on 16 vCPUs (AMD EPYC, Intel Xeon).", "r²SCAN+rVV10 force constants in VASP, 4 runs (100 atoms): 421 to 765 s each on 16 vCPUs (AMD EPYC, Intel Xeon).", "r²SCAN+rVV10 elastic constants in VASP, 5 runs (100 atoms): 633 to 1,520 s each on 16 vCPUs (AMD EPYC, Intel Xeon).", "HSE06 levels in VASP, 4 runs (100 atoms): 234 to 280 s each on 16 vCPUs (AMD EPYC).", "r²SCAN optical spectrum in VASP, 4 runs (100 atoms): 680 to 1,077 s each on 16 vCPUs (AMD EPYC).", "r²SCAN+rVV10 elastic constants in VASP, with no result: 881 s on 16 vCPUs (AMD EPYC)."]}